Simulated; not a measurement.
{"material": "YSn2", "space_group": "Cmcm (63)", "method": "Plane-wave PAW DFT in our DFT code, on a perfect, fully ordered crystal, which may really be disordered, or stable only at another pressure or temperature. The main method, r²SCAN, relaxed it at 0 K within its space group, and searched its primitive cell for a lower electronic or magnetic state. Its Fermi surface is in r²SCAN, PBEsol, LAK (the meta-GGA of Lebeda, Aschebrock and Kümmel), HSE06 and r²SCAN with spin–orbit coupling, all from that structure and any moments, with no further search. Spin–orbit coupling is left out unless it's named. The interpolated bands were cut into sheets at a row of energies, for a thermal mean at 295 K, and Chambers's formula was summed over the electrons' semiclassical orbits on them, without magnetic breakdown. Except in any section on phonons, the scattering isn't calculated. Every state is assumed to have either the same mean free path λ or the same relaxation time, whose size then cancels from the weak-field Hall coefficient.", "definitions": "The Hall tensor R is that of E = (R B) × J, and is negative for electrons. Its mean is a third of its trace. The Hall density is 1/|eR|, from that mean, and counts the carriers only for a single round pocket. ρλ is the resistivity times an equal path, and its mean is that of the mean conductivity. The Hall mobility is the size of the mean R over the mean resistivity, so in an anisotropic metal it mixes directions. It's left out where the anisotropy is extreme, or puts it above the mobility for every choice of axes. The ballistic conductance is per area of the named plane. x lies along a, y in the plane of a and b, and z at right angles to both.", "tests": "Our tests, as shares of a Hall tensor's largest component (or of 0.5e-10 m³/C, if that is more), for assumed scattering: in the main method, finer meshes and sheets moved about 4,000 metals' tensors at 0 K by a median 0.3%, about one in 100 by over 10%, and the worst by 56%. Our own sum over the triangles stands in for the orbits where the usual sheets failed, where ρλ differs over tenfold between directions, or where the tensors at 0 and 295 K lie very far apart. In PBEsol, VASP with BoltzTraP2 repeated 131 cells of up to 8 atoms within a median 2.5% for equal paths and 5% for equal times, though a tenth were over about 20% off, and the worst 73%. The finer settings moved the mean transverse magnetoresistance at 100 T nm by a median 0.3% of itself and up to 20%, where it's over 0.001%. HSE06's k-mesh is twice as coarse as the others', and neither it nor the phonons' meshes were tested.", "lab_check": "Our Hall coefficients missed their lab check, which was fixed beforehand for equal paths. In 15 nonmagnetic compounds at room temperature, two of them silicides and none an aluminide, the main method's differed from the measured ones by a median 59%, with one sign wrong, and 5 of 14 elements' signs were wrong too. For equal times the compounds' differed by 57%, with no sign wrong. With the phonons' own scattering they differed by 39%, with no sign wrong, in the 14 that gave a value. Most of the measurements are of films or were read off figures, and three doubtful ones were left out. Other studies of three of our worst misses, which we looked for only afterwards, differ from those used by up to tenfold and lie nearer to ours, so these figures may overstate our errors up to twofold.", "doubts": ["Some of these results are doubtful; see the notes after them."], "with_the_phonons'_scattering": "Its phonons weren't calculated, so its stability is unchecked too.", "Hall_coefficient_at_295_K_for_assumed_scattering_1e-10_m3_C": {"r²SCAN": {"equal_mean_free_paths": {"field along a": 0.514, "field along b": 0.473, "field along c": 0.606, "mean": 0.531}, "equal_relaxation_times": {"field along a": -1.01, "field along b": -0.895, "field along c": -0.984, "mean": -0.964}}, "PBEsol": {"equal_mean_free_paths": {"field along a": 0.646, "field along b": 0.092, "field along c": 0.964, "mean": 0.567}, "equal_relaxation_times": {"field along a": -0.936, "field along b": -1.14, "field along c": -1.32, "mean": -1.13}}, "LAK": {"equal_mean_free_paths": {"field along a": 0.617, "field along b": 0.585, "field along c": 1.05, "mean": 0.749}, "equal_relaxation_times": {"field along a": -0.957, "field along b": -0.673, "field along c": -0.255, "mean": -0.628}}, "HSE06": {"equal_mean_free_paths": {"field along a": 0.529, "field along b": 0.543, "field along c": 0.596, "mean": 0.556}, "equal_relaxation_times": {"field along a": -0.945, "field along b": -0.882, "field along c": -0.882, "mean": -0.903}}, "r²SCAN with spin–orbit coupling": {"equal_mean_free_paths": {"field along a": 0.439, "field along b": 0.543, "field along c": 0.702, "mean": 0.561}, "equal_relaxation_times": {"field along a": -1.05, "field along b": -0.656, "field along c": -0.788, "mean": -0.832}}}, "its_mean_for_equal_paths": {"sign": "All 5 methods with a value have it positive, though they share that assumption.", "range_across_methods_1e-10_m3_C": 0.218, "as_percent_of_their_mean_size": 37.0, "equal_times_give_the_opposite_sign_in": ["r²SCAN", "PBEsol", "LAK", "HSE06", "r²SCAN with spin–orbit coupling"]}, "by_band_in_r²SCAN_for_equal_paths": {"about": "The bands near the Fermi level, upwards in energy, but for those with next to no part. Two that a screw axis sticks together on a face of the zone count as one.", "bands": [{"percent_of_the_conductivity": 16.6, "part_of_the_mean_Hall_coefficient_1e-10_m3_C": 2.51}, {"percent_of_the_conductivity": 83.4, "part_of_the_mean_Hall_coefficient_1e-10_m3_C": -1.98}]}, "magnetoresistance": {"about": "The rise of the resistivity in a field, in % and to no finer than 0.001, for equal paths. It depends only on the field times the path. A mean is over fields and currents along x, y and z. These values have no lab check.", "transverse_mean": {"r²SCAN": {"100 T nm": 1.9, "1000 T nm": 44.0}, "PBEsol": {"100 T nm": 2.0, "1000 T nm": 46.0}, "LAK": {"100 T nm": 1.9, "1000 T nm": 43.0}, "HSE06": {"100 T nm": 2.0, "1000 T nm": 44.0}, "r²SCAN with spin–orbit coupling": {"100 T nm": 1.8, "1000 T nm": 44.0}}, "longitudinal_mean": {"r²SCAN": {"100 T nm": 1.1, "1000 T nm": 22.0}, "PBEsol": {"100 T nm": 1.1, "1000 T nm": 22.0}, "LAK": {"100 T nm": 1.1, "1000 T nm": 21.0}, "HSE06": {"100 T nm": 1.1, "1000 T nm": 21.0}, "r²SCAN with spin–orbit coupling": {"100 T nm": 0.98, "1000 T nm": 20.0}}, "in_r²SCAN_at_100_T_nm": {"field along x": {"current along x": 1.3, "current along y": 2.1, "current along z": 1.1}, "field along y": {"current along x": 2.5, "current along y": 1.3, "current along z": 1.2}, "field along z": {"current along x": 2.4, "current along y": 2.4, "current along z": 0.8}}}, "Fermi_surface": {"r²SCAN": {"rho_lambda_1e-16_ohm_m2": {"along a": 17.6, "along b": 21.3, "along c": 12.3, "mean": 16.2}, "mean_speed_1e5_m_s": 8.47, "ballistic_conductance_1e15_S_m2": {"(001)": 0.549, "(100)": 0.45, "(010)": 0.377, "(110)": 0.447, "(101)": 0.485, "(011)": 0.549, "(111)": 0.482}}, "PBEsol": {"rho_lambda_1e-16_ohm_m2": {"along a": 17.2, "along b": 21.2, "along c": 12.1, "mean": 16.0}, "mean_speed_1e5_m_s": 7.87, "ballistic_conductance_1e15_S_m2": {"(001)": 0.557, "(100)": 0.461, "(010)": 0.381, "(110)": 0.456, "(101)": 0.496, "(011)": 0.556, "(111)": 0.493}}, "LAK": {"rho_lambda_1e-16_ohm_m2": {"along a": 17.8, "along b": 21.5, "along c": 12.5, "mean": 16.4}, "mean_speed_1e5_m_s": 8.52, "ballistic_conductance_1e15_S_m2": {"(001)": 0.539, "(100)": 0.447, "(010)": 0.374, "(110)": 0.443, "(101)": 0.479, "(011)": 0.539, "(111)": 0.476}}, "HSE06": {"rho_lambda_1e-16_ohm_m2": {"along a": 17.5, "along b": 21.5, "along c": 12.3, "mean": 16.2}, "mean_speed_1e5_m_s": 9.44, "ballistic_conductance_1e15_S_m2": {"(001)": 0.548, "(100)": 0.451, "(010)": 0.374, "(110)": 0.448, "(101)": 0.486, "(011)": 0.548, "(111)": 0.482}}, "r²SCAN with spin–orbit coupling": {"rho_lambda_1e-16_ohm_m2": {"along a": 17.8, "along b": 21.7, "along c": 12.5, "mean": 16.5}, "mean_speed_1e5_m_s": 8.21, "ballistic_conductance_1e15_S_m2": {"(001)": 0.54, "(100)": 0.445, "(010)": 0.37, "(110)": 0.442, "(101)": 0.478, "(011)": 0.54, "(111)": 0.475}}}, "at_0_K": {"Hall_coefficient_1e-10_m3_C": {"r²SCAN": {"equal_mean_free_paths": {"field along a": 0.284, "field along b": 0.141, "field along c": -0.346, "mean": 0.026}, "equal_relaxation_times": {"field along a": -1.08, "field along b": -1.05, "field along c": -1.34, "mean": -1.16}}}, "largest_change_of_a_component_with_finer_meshes_and_sheets_in_r²SCAN": {"equal_mean_free_paths": {"1e-10_m3_C": 0.003, "percent_of_the_largest_component": 0.9}, "equal_relaxation_times": {"1e-10_m3_C": 0.003, "percent_of_the_largest_component": 0.2}}}, "copper_calculated_likewise": {"Hall_coefficient_at_295_K_1e-10_m3_C": {"with_the_phonons'_scattering": {"r²SCAN": -0.399, "PBEsol": -0.389, "RPBE": -0.477}, "equal_mean_free_paths": {"r²SCAN": -0.357, "PBEsol": -0.358, "LAK": -0.35, "HSE06": -0.375}, "equal_relaxation_times": {"r²SCAN": -0.452, "PBEsol": -0.453, "LAK": -0.444, "HSE06": -0.472}}, "transverse_magnetoresistance_at_100_T_nm_percent": {"r²SCAN": 0.027, "PBEsol": 0.027, "LAK": 0.027, "HSE06": 0.028}}, "structure_in_r²SCAN": {"conventional_cell": {"lengths_A": [4.404, 16.6203, 4.3238], "angles_deg": [90.0, 90.0, 90.0]}, "primitive_vectors_A": [[2.202, -8.3102, 0.0], [2.202, 8.3102, 0.0], [0.0, 0.0, 4.3238]], "fractional_sites": [["Y", 0.8995, 0.1005, 0.25], ["Y", 0.1005, 0.8995, 0.75], ["Sn", 0.5608, 0.4392, 0.25], ["Sn", 0.4392, 0.5608, 0.75], ["Sn", 0.2515, 0.7485, 0.25], ["Sn", 0.7485, 0.2515, 0.75]]}, "notes_on_the_results": {"doubts": ["In HSE06 the program warned of a possible lower state, with a gap or unpaired spins, though true metals can get that warning too. None was searched for.", "The mean Hall coefficient's sign depends on the scattering: r²SCAN's for equal paths is the opposite of that for equal times, and so may be wrong.", "In r²SCAN its bands' parts of the mean Hall coefficient for equal paths nearly cancel, so unequal scattering could change even its sign."]}, "run_times": ["r²SCAN relaxation of the crystal, with a search for lower electronic states, in our DFT code (6 atoms): 122 s on 32 vCPUs (AMD EPYC).", "r²SCAN Fermi sheets at 295 K, with their orbits in a magnetic field, in our DFT code (6 atoms): 227 s on 16 vCPUs (AMD EPYC 9755).", "r²SCAN Fermi sheets at 0 K, with their orbits in a magnetic field, in our DFT code, 2 runs (6 atoms): 31 to 101 s each on 16 vCPUs (AMD EPYC 9755, Intel Xeon).", "PBEsol Fermi sheets at 295 K, with their orbits in a magnetic field, in our DFT code (6 atoms): 133 s on 16 vCPUs (Intel Xeon).", "LAK Fermi sheets at 295 K, with their orbits in a magnetic field, in our DFT code (6 atoms): 153 s on 16 vCPUs (Intel Xeon).", "HSE06 Fermi sheets at 295 K, with their orbits in a magnetic field, in our DFT code (6 atoms): 228 s on 16 vCPUs (Intel Xeon).", "r²SCAN with spin–orbit coupling Fermi sheets at 295 K, with their orbits in a magnetic field, in our DFT code (6 atoms): 132 s on 16 vCPUs (AMD EPYC)."]}